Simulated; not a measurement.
{"material": "SrAl2Ge2", "space_group": "P-3m1 (164)", "method": "Plane-wave PAW DFT in our DFT code, on a perfect, fully ordered crystal, which may really be disordered, or stable only at another pressure or temperature. The main method, r²SCAN, relaxed it at 0 K within its space group, and searched its primitive cell for a lower electronic or magnetic state. Its Fermi surface is in r²SCAN, PBEsol, LAK (the meta-GGA of Lebeda, Aschebrock and Kümmel), HSE06 and r²SCAN with spin–orbit coupling, all from that structure and any moments, with no further search. Spin–orbit coupling is left out unless it's named. The interpolated bands were cut into sheets at a row of energies, for a thermal mean at 295 K, and Chambers's formula was summed over the electrons' semiclassical orbits on them, without magnetic breakdown. Except in any section on phonons, the scattering isn't calculated. Every state is assumed to have either the same mean free path λ or the same relaxation time, whose size then cancels from the weak-field Hall coefficient. The Hall tensors for assumed scattering in r²SCAN, PBEsol, HSE06 and r²SCAN with spin–orbit coupling, at 295 K, and any bands' parts of them, come instead from further runs, in which our own code summed the weak-field limit of Chambers's formula over the sheets' triangles, with no orbits. Those sheets were cut at the usual accuracy.", "definitions": "The Hall tensor R is that of E = (R B) × J, and is negative for electrons. Its mean is a third of its trace. The Hall density is 1/|eR|, from that mean, and counts the carriers only for a single round pocket. ρλ is the resistivity times an equal path, and its mean is that of the mean conductivity. The Hall mobility is the size of the mean R over the mean resistivity, so in an anisotropic metal it mixes directions. It's left out where the anisotropy is extreme, or puts it above the mobility for every choice of axes. The ballistic conductance is per area of the named plane. x lies along a, y in the plane of a and b, and z at right angles to both.", "tests": "Our tests, as shares of a Hall tensor's largest component (or of 0.5e-10 m³/C, if that is more), for assumed scattering: in the main method, finer meshes and sheets moved about 4,000 metals' tensors at 0 K by a median 0.3%, about one in 100 by over 10%, and the worst by 56%. Our own sum over the triangles stands in for the orbits where the usual sheets failed, where ρλ differs over tenfold between directions, or where the tensors at 0 and 295 K lie very far apart. In PBEsol, VASP with BoltzTraP2 repeated 131 cells of up to 8 atoms within a median 2.5% for equal paths and 5% for equal times, though a tenth were over about 20% off, and the worst 73%. The finer settings moved the mean transverse magnetoresistance at 100 T nm by a median 0.3% of itself and up to 20%, where it's over 0.001%. HSE06's k-mesh is twice as coarse as the others', and neither it nor the phonons' meshes were tested.", "lab_check": "Our Hall coefficients missed their lab check, which was fixed beforehand for equal paths. In 15 nonmagnetic compounds at room temperature, two of them silicides and none an aluminide, the main method's differed from the measured ones by a median 59%, with one sign wrong, and 5 of 14 elements' signs were wrong too. For equal times the compounds' differed by 57%, with no sign wrong. With the phonons' own scattering they differed by 39%, with no sign wrong, in the 14 that gave a value. Most of the measurements are of films or were read off figures, and three doubtful ones were left out. Other studies of three of our worst misses, which we looked for only afterwards, differ from those used by up to tenfold and lie nearer to ours, so these figures may overstate our errors up to twofold.", "series": ["Crystals in P-3m1 with 2 Al, 2 Ge and 1 X in the primitive cell: Hall coefficients", "Crystals in P-3m1 with 2 Al, 1 Sr and 2 X in the primitive cell: Hall coefficients"], "doubts": ["Some of these results are doubtful; see the notes after them."], "with_the_phonons'_scattering": "Its phonons weren't calculated, so its stability is unchecked too.", "Hall_coefficient_at_295_K_for_assumed_scattering_1e-10_m3_C": {"r²SCAN": {"equal_mean_free_paths": {"field along a": -70.3, "field along c": -49.5, "mean": -63.4}, "equal_relaxation_times": {"field along a": 50.8, "field along c": 96.5, "mean": 66.0}}, "PBEsol": {"equal_mean_free_paths": {"field along a": -12.1, "field along c": -15.5, "mean": -13.2}, "equal_relaxation_times": {"field along a": -8.52, "field along c": 2.14, "mean": -4.97}}, "HSE06": {"equal_mean_free_paths": {"field along a": -77.5, "field along c": -51.7, "mean": -68.9}, "equal_relaxation_times": {"field along a": 240.0, "field along c": 385.0, "mean": 288.0}}, "r²SCAN with spin–orbit coupling": {"equal_mean_free_paths": {"field along a": -79.7, "field along c": -95.2, "mean": -84.9}, "equal_relaxation_times": {"field along a": -6.9, "field along c": -37.6, "mean": -17.1}}}, "no_result": {"LAK": "It has a gap, or at least no Fermi surface that could be resolved at 0 K."}, "its_mean_for_equal_paths": {"sign": "All 4 methods with a value have it negative, though they share that assumption.", "range_across_methods_1e-10_m3_C": 71.7, "as_percent_of_their_mean_size": 120.0, "equal_times_give_the_opposite_sign_in": ["r²SCAN", "HSE06"]}, "from_that_mean": {"PBEsol": {"sign": "as of electrons", "Hall_density_1e22_per_cm3": 0.472, "Hall_density_per_atom": 0.109, "Hall_mobility_for_each_nm_of_path_cm2_V_s": 1.64}, "r²SCAN with spin–orbit coupling": {"sign": "as of electrons", "Hall_density_1e22_per_cm3": 0.0735, "Hall_density_per_atom": 0.017, "Hall_mobility_for_each_nm_of_path_cm2_V_s": 3.32}}, "by_band_in_r²SCAN_for_equal_paths": {"about": "The bands near the Fermi level, upwards in energy, but for those with next to no part. Two that a screw axis sticks together on a face of the zone count as one.", "bands": [{"percent_of_the_conductivity": 0.0, "part_of_the_mean_Hall_coefficient_1e-10_m3_C": 0.008}, {"percent_of_the_conductivity": 9.9, "part_of_the_mean_Hall_coefficient_1e-10_m3_C": 66.2}, {"percent_of_the_conductivity": 34.0, "part_of_the_mean_Hall_coefficient_1e-10_m3_C": 147.0}, {"percent_of_the_conductivity": 56.1, "part_of_the_mean_Hall_coefficient_1e-10_m3_C": -276.0}]}, "magnetoresistance": {"about": "The rise of the resistivity in a field, in % and to no finer than 0.001, for equal paths. It depends only on the field times the path. A mean is over fields and currents along x, y and z. These values have no lab check.", "transverse_mean": {"r²SCAN": {"100 T nm": 5.3, "1000 T nm": 220.0}, "PBEsol": {"100 T nm": 2.6, "1000 T nm": 98.0}, "HSE06": {"100 T nm": 8.3, "1000 T nm": 330.0}, "r²SCAN with spin–orbit coupling": {"100 T nm": 4.3, "1000 T nm": 190.0}}, "longitudinal_mean": {"r²SCAN": {"100 T nm": 1.6, "1000 T nm": 20.0}, "PBEsol": {"100 T nm": 0.86, "1000 T nm": 16.0}, "HSE06": {"100 T nm": 2.5, "1000 T nm": 22.0}, "r²SCAN with spin–orbit coupling": {"100 T nm": 1.2, "1000 T nm": 17.0}}, "in_r²SCAN_at_100_T_nm": {"field along x": {"current along x": 1.4, "current along y": 4.7, "current along z": 3.6}, "field along y": {"current along x": 4.7, "current along y": 1.5, "current along z": 3.7}, "field along z": {"current along x": 7.5, "current along y": 7.5, "current along z": 2.0}}}, "Fermi_surface": {"r²SCAN": {"rho_lambda_1e-16_ohm_m2": {"along a": 211.0, "along c": 604.0, "mean": 269.0}, "mean_speed_1e5_m_s": 3.61, "ballistic_conductance_1e15_S_m2": {"(0001)": 0.0171, "(10-10)": 0.0322, "(11-20)": 0.0326, "(10-11)": 0.0302}}, "PBEsol": {"rho_lambda_1e-16_ohm_m2": {"along a": 64.0, "along c": 168.0, "mean": 80.6}, "mean_speed_1e5_m_s": 5.04, "ballistic_conductance_1e15_S_m2": {"(0001)": 0.0598, "(10-10)": 0.106, "(11-20)": 0.108, "(10-11)": 0.0999}}, "HSE06": {"rho_lambda_1e-16_ohm_m2": {"along a": 555.0, "along c": 1550.0, "mean": 706.0}, "mean_speed_1e5_m_s": 3.12, "ballistic_conductance_1e15_S_m2": {"(0001)": 0.00656, "(10-10)": 0.0122, "(11-20)": 0.0124, "(10-11)": 0.0115}}, "r²SCAN with spin–orbit coupling": {"rho_lambda_1e-16_ohm_m2": {"along a": 202.0, "along c": 546.0, "mean": 256.0}, "mean_speed_1e5_m_s": 3.54, "ballistic_conductance_1e15_S_m2": {"(0001)": 0.0185, "(10-10)": 0.0337, "(11-20)": 0.0339, "(10-11)": 0.0321}}}, "at_0_K": {"Hall_coefficient_1e-10_m3_C": {"r²SCAN": {"equal_mean_free_paths": {"field along a": -119.0, "field along c": -80.6, "mean": -106.0}, "equal_relaxation_times": {"field along a": 79.1, "field along c": 132.0, "mean": 96.7}}, "PBEsol": {"equal_mean_free_paths": {"field along a": -13.8, "field along c": -15.9, "mean": -14.5}, "equal_relaxation_times": {"field along a": -7.81, "field along c": 3.88, "mean": -3.92}}, "LAK": "It has a gap, or at least no Fermi surface that could be resolved at 0 K.", "HSE06": {"equal_mean_free_paths": {"field along a": -838.0, "field along c": -556.0, "mean": -744.0}, "equal_relaxation_times": {"field along a": 769.0, "field along c": 1130.0, "mean": 888.0}}, "r²SCAN with spin–orbit coupling": {"equal_mean_free_paths": {"field along a": -118.0, "field along c": -125.0, "mean": -121.0}, "equal_relaxation_times": {"field along a": -11.1, "field along c": -59.0, "mean": -27.1}}}, "largest_change_of_a_component_with_finer_meshes_and_sheets_in_r²SCAN": {"equal_mean_free_paths": {"1e-10_m3_C": 0.11, "percent_of_the_largest_component": 0.1}, "equal_relaxation_times": {"1e-10_m3_C": 0.25, "percent_of_the_largest_component": 0.2}}}, "copper_calculated_likewise": {"Hall_coefficient_at_295_K_1e-10_m3_C": {"with_the_phonons'_scattering": {"r²SCAN": -0.399, "PBEsol": -0.389, "RPBE": -0.477}, "equal_mean_free_paths": {"r²SCAN": -0.357, "PBEsol": -0.358, "LAK": -0.35, "HSE06": -0.375}, "equal_relaxation_times": {"r²SCAN": -0.452, "PBEsol": -0.453, "LAK": -0.444, "HSE06": -0.472}}, "transverse_magnetoresistance_at_100_T_nm_percent": {"r²SCAN": 0.027, "PBEsol": 0.027, "LAK": 0.027, "HSE06": 0.028}}, "structure_in_r²SCAN": {"conventional_cell": {"lengths_A": [4.2261, 4.2261, 7.4728], "angles_deg": [90.0, 90.0, 120.0]}, "primitive_vectors_A": [[4.2261, 0.0, 0.0], [-2.113, 3.6599, 0.0], [0.0, 0.0, 7.4728]], "fractional_sites": [["Sr", 0.0, 0.0, 0.0], ["Al", 0.3333, 0.6667, 0.3762], ["Al", 0.6667, 0.3333, 0.6238], ["Ge", 0.3333, 0.6667, 0.7266], ["Ge", 0.6667, 0.3333, 0.2734]]}, "notes_on_the_results": {"doubts": ["In r²SCAN, HSE06 and r²SCAN with spin–orbit coupling its Fermi surface is small, so a slight shift of its bands or slight doping could change these values greatly.", "It has a gap, or nearly one, in LAK, so it may be no metal.", "In HSE06 the program warned that its bands' small overlap may be far off, and that it may really have a gap.", "The mean Hall coefficient's sign depends on the scattering: r²SCAN's for equal paths is the opposite of that for equal times, and so may be wrong.", "In r²SCAN its bands' parts of the mean Hall coefficient for equal paths nearly cancel, so unequal scattering could change even its sign.", "In r²SCAN its ρλ differs 2.9-fold between directions, so a polycrystal's Hall coefficient can lie far from this mean."]}, "run_times": ["r²SCAN relaxation of the crystal, with a search for lower electronic states, in our DFT code (5 atoms): 93 s on 32 vCPUs (Intel Xeon).", "r²SCAN Fermi sheets at 295 K, with their orbits in a magnetic field, in our DFT code (5 atoms): 70 s on 16 vCPUs (Intel Xeon).", "r²SCAN Fermi sheets at 0 K, with their orbits in a magnetic field, in our DFT code, 2 runs (5 atoms): 14 to 31 s each on 16 vCPUs (Intel Xeon).", "PBEsol Fermi sheets at 295 K, with their orbits in a magnetic field, in our DFT code (5 atoms): 58 s on 16 vCPUs (Intel Xeon).", "PBEsol Fermi sheets at 0 K, with their orbits in a magnetic field, in our DFT code (5 atoms): 20 s on 16 vCPUs (Intel Xeon).", "LAK Fermi sheets at 295 K, with their orbits in a magnetic field, in our DFT code (5 atoms): 73 s on 16 vCPUs (Intel Xeon).", "LAK Fermi sheets at 0 K, with their orbits in a magnetic field, in our DFT code (5 atoms): 11 s on 16 vCPUs (AMD EPYC).", "HSE06 Fermi sheets at 295 K, with their orbits in a magnetic field, in our DFT code (5 atoms): 55 s on 16 vCPUs (Intel Xeon).", "HSE06 Fermi sheets at 0 K, with their orbits in a magnetic field, in our DFT code (5 atoms): 18 s on 16 vCPUs (AMD EPYC).", "r²SCAN with spin–orbit coupling Fermi sheets at 295 K, with their orbits in a magnetic field, in our DFT code (5 atoms): 56 s on 16 vCPUs (Intel Xeon).", "r²SCAN with spin–orbit coupling Fermi sheets at 0 K, with their orbits in a magnetic field, in our DFT code (5 atoms): 46 s on 16 vCPUs (Intel Xeon).", "r²SCAN Fermi sheets at 295 K, for the sum over their triangles, in our DFT code (5 atoms): 34 s on 16 vCPUs (AMD EPYC).", "PBEsol Fermi sheets at 295 K, for the sum over their triangles, in our DFT code (5 atoms): 25 s on 16 vCPUs (AMD EPYC).", "HSE06 Fermi sheets at 295 K, for the sum over their triangles, in our DFT code (5 atoms): 234 s on 16 vCPUs (AMD EPYC).", "r²SCAN with spin–orbit coupling Fermi sheets at 295 K, for the sum over their triangles, in our DFT code (5 atoms): 75 s on 16 vCPUs (AMD EPYC)."]}